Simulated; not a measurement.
{"property": "charge levels of a point defect", "host": "wurtzite GaN", "formula": "GaN", "space_group": "P6_3mc", "defect": "In on a site of Ga", "symbol": "In_Ga", "method": "The defects' values and the gaps are calculated by DFT, and not measured. The main ones are the hybrid HSE06's, with r²SCAN's beside them where those were obtained. The program is the DFT code, a plane-wave PAW code, at 420 eV, with one mean-value k-point in each supercell. In every functional the cell is held at r²SCAN's lattice, and the host's sites and the distances between them are r²SCAN's. At each charge r²SCAN relaxed many starts in the small cell (sites, bonds made or broken, spins and random moves), and the best of those in the main cell. HSE06 then relaxed the best few at the charges that might be stable, with further starts where a carrier might settle on one atom. Charged cells have Kumagai and Oba's correction (Phys. Rev. B 89, 195205), by our own code, with the static permittivity. Band edges are the perfect crystal's in the same functional, a hybrid's from a coarse mesh plus r²SCAN's change to a fine one, and they aren't shifted to the measured gap. As a check of the size, r²SCAN's lowest structures were relaxed again in the large cell. There is no spin–orbit coupling, dispersion term or vibrational energy. Each run's spin is collinear and fixed. Open shells with no net spin were tried only on dangling bonds in a covalent crystal, or where some moments had turned over by themselves. Holes on separate anions were mostly tried only with parallel spins, so their net spin is undecided.", "known_error": "Against 60 measured levels of pairs, most of them in Si and none a deep one in an oxide, this method's HSE06 missed by 0.09 eV on average and by at most 0.42, so close levels or spins may be in the wrong order, and 14 of the 60 came out metastable or at or beyond a band's edge. Against 18 measured binding energies HSE06 missed by 0.21 eV on average and by at most 0.74, nearly always binding too strongly. Other functionals' values weren't checked against measurements. Levels in wide-gap oxides and nitrides are probably less sure, since they move with the share of exact exchange. The large cell moved about 95% of r²SCAN's levels and bindings by 0.09 eV or less, though it tends to move a layered host's further. Searching 61 defects again, with three times the random moves, found a lower state in HSE06 for 5 of them, by 0.2 to 0.5 eV, and at 7 of 183 stable charges.", "definitions": "Each charge has the lowest sites, shape and spin that were found for it, so a level may join states on unlike sites. Levels are thermodynamic. Stable charges, structures and unlabelled values are HSE06's. A level at or just beyond an edge is of a localised state, and may lie inside the real gap, above all where HSE06's is too narrow. Another functional's values are for the same charges, from its own valence band, and may lie outside its own gap. They're left out where no such state was obtained in it, or its lowest isn't counted. A state isn't counted if a carrier has over 30% of its weight spread on the far half of the atoms, so shallow, hydrogen-like levels are missing, and such a donor or acceptor shows as charged across the gap. Nor is one in which the host breaks down at an extreme charge, by joining its anions with more holes than the parts bring or by further atoms leaving their sites, though most that have a milder charge's shape do count, as do most pairs with v_O at +2. Such states weren't searched in full. A state's energy is its cell's less the perfect cell's, with its electrons exchanged at the valence band's top and no reservoir for its atoms. Its nearest atoms are in Å from its middle. An atom's moment is the spin in its share of the cell, which can be a neighbour's dangling bond's. A small v is a vacancy.", "notes_with_values_in_HSE06_unless_they_name_another_method": [], "band_gap_eV": {"HSE06": 3.2, "r2SCAN": 2.35}, "stable_charges_in_HSE06": [0], "charge_transition_levels": [], "states": [{"method": "HSE06", "charge": 0, "stable_for_fermi_levels_eV": [0.0, 3.2], "net_spin_μB": 0, "structure": "One In lies on a 4-fold site of Ga, with 4 N at 2.10 to 2.11 Å.", "energy_eV": {"HSE06": -1816.601}, "of_which_Kumagai_Oba_correction_eV": 0, "nearest_atoms": ["In 0.00 0.00 0.00", "N 0.00 1.99 -0.68", "N -1.72 -0.99 -0.68", "N 1.72 -0.99 -0.68", "N 0.00 0.00 2.11"]}], "search": {"charges_tried": [-2, -1, 0, 1, 2], "r2SCAN_relaxations_in_the_small_cell": 218, "r2SCAN_relaxations_in_the_main_cell": 5, "HSE06_relaxations": 3}, "host_crystal": {"lattice": "relaxed in r²SCAN", "primitive_cell_Å": ["3.1830 0.0000 0.0000", "-1.5915 2.7566 0.0000", "0.0000 0.0000 5.1833"], "atoms_Å": ["Ga 0.0000 1.8377 0.0001", "Ga 1.5915 0.9189 2.5917", "N 0.0000 1.8377 1.9530", "N 1.5915 0.9189 4.5447"], "static_permittivity_in_r2SCAN_xx_yy_zz": [9.6, 9.6, 10.6], "supercells": {"small": {"atoms": 72, "nearest_image_Å": 9.9}, "main": {"atoms": 156, "nearest_image_Å": 12.6, "matrix": [[3, -1, 1], [-2, -3, 2], [1, -2, -2]], "k_point": [0.23, 0.27, 0.25]}, "large": {"atoms": 312, "nearest_image_Å": 16.4}}}, "run_times": ["search of many r²SCAN relaxations, four at a time, in the small cell, 5 runs (72 atoms): 388 to 905 s each on 16 vCPUs (AMD EPYC).", "r²SCAN relaxation, in the main cell, 6 runs: 49 to 123 s each on 8 vCPUs (AMD EPYC).", "HSE06 band edges, in the primitive cell (4 atoms): 11 s on 32 vCPUs (AMD EPYC).", "r²SCAN band edges, in the primitive cell, 2 runs (4 atoms): 6 to 9 s each on 32 vCPUs (AMD EPYC).", "HSE06 relaxation, in the main cell, 4 runs: 6 to 18 s each on one H100.", "r²SCAN relaxation, in the large cell: 58 s on 32 vCPUs (AMD EPYC).", "r²SCAN relaxation, in the large cell: 6 s on one H100."]}